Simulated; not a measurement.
{"material": "amorphous Y₀.₉Ga₀.₁O₁.₅ on 4H-SiC", "family": "amorphous insulators on GaN and silicon carbide", "design": {"channel": "4H-SiC", "host": "Y", "guest": "Ga", "share": 0.1, "nitrogen": 0}, "what": "one periodic stack of amorphous Y₀.₉Ga₀.₁O₁.₅ and 4H-SiC(0001), with two interfaces", "formula": "Ga4Y34C120H24O69Si120", "method": "Quenched from the melt with the learned potential PET-MAD, and partly relaxed in r²SCAN with the channel's inner planes held. The barriers use this stack's line-up, HSE06 edges for the channel, and dielectric-dependent PBE0 edges for the vibrating glass. The channel is two mirrored halves, whose backs are capped with hydrogen and face each other across a gap.", "check_against_measurements": {"summary": "Barriers for holes were compared with 18 photoemission values from three groups, mostly of simple oxides on GaN. A change of insulator within one group's values was 0.63 eV off, against 1.03 eV for predicting no change, but among the metal oxides alone it was hardly better than predicting no change. Barriers for electrons failed the same check (1.6 eV off, no better than no change), and oxynitrides, the interface's own dipole and the other properties are unchecked.", "properties": {"barrier for holes": {"bar": "missed, with an error in a change of 0.63 eV, where 0.5 was allowed and predicting no change gives 1.03", "least_change_taken_as_resolved": "0.65 eV"}}, "failed": {"barrier for electrons": "an error in a change of 1.63 eV, against a bar of 0.50 and 1.60 for predicting no change"}}, "known_limit": "Against 12 measured cases on GaN and SiC, ten of this method's conduction edges were within about 0.8 eV, as often high as low. MgO's was about 3 eV too low, and that of an oxide of Al and Ti 1.5 eV too high. So a change in the barrier for electrons between insulators was no better than predicting none.", "caveats": ["By our own rule, a cell is partly crystallised if its cations' strongest Bragg peak is over half a perfect crystal's. Glassy ones have 0.15 to 0.4 of it, and some lie between.", "The hybrid's gaps of these glasses can miss those of real films by about 2 eV either way. Silica's is 9.9 eV against a measured 8.9 (Afanas'ev and Stesmans, 2000), and MgO's barriers on GaN are 2.3 eV for holes and 0.1 for electrons, against a measured 1.2 and 2.8 (Supardan and colleagues, 2019)."], "quench_ps": 13.8, "partly_crystallised": false, "strongest_bragg_peak_of_the_cations": 0.238, "barriers_ev": {"electrons": -0.556, "holes": 3.094}, "r2scan_gap_at_one_k_point_ev": 1.726, "largest_force_left_ev_angstrom": 0.051, "structure_from_learned_potential": {"lattice_angstrom": [[9.228, 5.328, 0.0], [-9.228, 5.328, 0.0], [0.0, 0.0, 45.151]], "sites_fractional": [["Si", 0.0057, 0.5029, 0.6072], ["Si", 0.1659, 0.8351, 0.6071], ["Si", 0.001, 0.0037, 0.6075], ["Si", 0.1673, 0.3354, 0.6087], ["Si", 0.3355, 0.669, 0.6059], ["Si", 0.3387, 0.1664, 0.6069], ["Si", 0.4993, 0.4987, 0.6079], ["Si", 0.6635, 0.8347, 0.6079], ["Si", 0.4953, 0.9983, 0.6041], ["Si", 0.6696, 0.3416, 0.6056], ["Si", 0.8335, 0.6738, 0.6082], ["Si", 0.8277, 0.171, 0.607], ["C", 0.1688, 0.669, 0.593], ["C", 0.3309, 0.9994, 0.5918], ["C", 0.1695, 0.1695, 0.5943], ["C", 0.3331, 0.5004, 0.5936], ["C", 0.5009, 0.8342, 0.5922], ["C", 0.5008, 0.3358, 0.5925], ["C", 0.6652, 0.6687, 0.5941], ["C", 0.8314, 0.0023, 0.5943], ["C", 0.6627, 0.1695, 0.5923], ["C", 0.8388, 0.5077, 0.5936], ["C", 0.999, 0.8366, 0.5933], ["C", 0.0001, 0.3337, 0.5937], ["Si", 0.1668, 0.6669, 0.5512], ["Si", 0.3325, 0.9999, 0.5507], ["Si", 0.1672, 0.1673, 0.5518], ["Si", 0.333, 0.4996, 0.5515], ["Si", 0.5003, 0.8331, 0.5507], ["Si", 0.4999, 0.3337, 0.5511], ["Si", 0.6664, 0.6671, 0.5517], ["Si", 0.8328, 0.0, 0.5518], ["Si", 0.666, 0.1673, 0.5508], ["Si", 0.8347, 0.5019, 0.5515], ["Si", 0.9996, 0.8337, 0.5515], ["Si", 0.0003, 0.3334, 0.5516], ["C", 0.1667, 0.5, 0.5374], ["C", 0.3333, 0.8333, 0.5374], ["C", 0.1667, 1.0, 0.5374], ["C", 0.3333, 0.3333, 0.5374], ["C", 0.5, 0.6667, 0.5374], ["C", 0.5, 0.1667, 0.5374], ["C", 0.6667, 0.5, 0.5374], ["C", 0.8333, 0.8333, 0.5374], ["C", 0.6667, 1.0, 0.5374], ["C", 0.8333, 0.3333, 0.5374], ["C", 0.0, 0.6667, 0.5374], ["C", 0.0, 0.1667, 0.5374], ["Si", 0.1667, 0.5, 0.4954], ["Si", 0.3333, 0.8333, 0.4954], ["Si", 0.1667, 1.0, 0.4954], ["Si", 0.3333, 0.3333, 0.4954], ["Si", 0.5, 0.6667, 0.4954], ["Si", 0.5, 0.1667, 0.4954], ["Si", 0.6667, 0.5, 0.4954], ["Si", 0.8333, 0.8333, 0.4954], ["Si", 0.6667, 1.0, 0.4954], ["Si", 0.8333, 0.3333, 0.4954], ["Si", 0.0, 0.6667, 0.4954], ["Si", 0.0, 0.1667, 0.4954], ["C", 0.1667, 0.6667, 0.4814], ["C", 0.3333, 0.0, 0.4814], ["C", 0.1667, 0.1667, 0.4814], ["C", 0.3333, 0.5, 0.4814], ["C", 0.5, 0.8333, 0.4814], ["C", 0.5, 0.3333, 0.4814], ["C", 0.6667, 0.6667, 0.4814], ["C", 0.8333, 0.0, 0.4814], ["C", 0.6667, 0.1667, 0.4814], ["C", 0.8333, 0.5, 0.4814], ["C", 0.0, 0.8333, 0.4814], ["C", 0.0, 0.3333, 0.4814], ["Si", 0.1667, 0.6667, 0.4396], ["Si", 0.3333, 0.0, 0.4396], ["Si", 0.1667, 0.1667, 0.4396], ["Si", 0.3333, 0.5, 0.4396], ["Si", 0.5, 0.8333, 0.4396], ["Si", 0.5, 0.3333, 0.4396], ["Si", 0.6667, 0.6667, 0.4396], ["Si", 0.8333, 0.0, 0.4396], ["Si", 0.6667, 0.1667, 0.4396], ["Si", 0.8333, 0.5, 0.4396], ["Si", 0.0, 0.8333, 0.4396], ["Si", 0.0, 0.3333, 0.4396], ["C", 1.0, 0.5, 0.4258], ["C", 0.1667, 0.8333, 0.4258], ["C", 0.0, 0.0, 0.4258], ["C", 0.1667, 0.3333, 0.4258], ["C", 0.3333, 0.6667, 0.4258], ["C", 0.3333, 0.1667, 0.4258], ["C", 0.5, 0.5, 0.4258], ["C", 0.6667, 0.8333, 0.4258], ["C", 0.5, 1.0, 0.4258], ["C", 0.6667, 0.3333, 0.4258], ["C", 0.8333, 0.6667, 0.4258], ["C", 0.8333, 0.1667, 0.4258], ["Si", 1.0, 0.5, 0.3839], ["Si", 0.1667, 0.8333, 0.3839], ["Si", 0.0, 0.0, 0.3839], ["Si", 0.1667, 0.3333, 0.3839], ["Si", 0.3333, 0.6667, 0.3839], ["Si", 0.3333, 0.1667, 0.3839], ["Si", 0.5, 0.5, 0.3839], ["Si", 0.6667, 0.8333, 0.3839], ["Si", 0.5, 1.0, 0.3839], ["Si", 0.6667, 0.3333, 0.3839], ["Si", 0.8333, 0.6667, 0.3839], ["Si", 0.8333, 0.1667, 0.3839], ["C", 0.1667, 0.6667, 0.3699], ["C", 0.3333, 0.0, 0.3699], ["C", 0.1667, 0.1667, 0.3699], ["C", 0.3333, 0.5, 0.3699], ["C", 0.5, 0.8333, 0.3699], ["C", 0.5, 0.3333, 0.3699], ["C", 0.6667, 0.6667, 0.3699], ["C", 0.8333, 0.0, 0.3699], ["C", 0.6667, 0.1667, 0.3699], ["C", 0.8333, 0.5, 0.3699], ["C", 0.0, 0.8333, 0.3699], ["C", 0.0, 0.3333, 0.3699], ["H", 0.1667, 0.6667, 0.3462], ["H", 0.3333, 0.0, 0.3462], ["H", 0.1667, 0.1667, 0.3462], ["H", 0.3333, 0.5, 0.3462], ["H", 0.5, 0.8333, 0.3462], ["H", 0.5, 0.3333, 0.3462], ["H", 0.6667, 0.6667, 0.3462], ["H", 0.8333, 0.0, 0.3462], ["H", 0.6667, 0.1667, 0.3462], ["H", 0.8333, 0.5, 0.3462], ["H", 0.0, 0.8333, 0.3462], ["H", 0.0, 0.3333, 0.3462], ["Si", 0.0017, 0.4988, 0.9992], ["Si", 0.1629, 0.8347, 0.9988], ["Si", 0.0002, 0.0074, 0.9984], ["Si", 0.17, 0.3389, 0.0001], ["Si", 0.3354, 0.6766, 0.0], ["Si", 0.333, 0.1689, 0.999], ["Si", 0.4967, 0.5032, 0.9985], ["Si", 0.6674, 0.8335, 0.9996], ["Si", 0.4988, 0.0054, 0.0], ["Si", 0.6707, 0.3444, 0.9998], ["Si", 0.8366, 0.6716, 0.0001], ["Si", 0.8256, 0.1632, 0.9994], ["C", 0.1655, 0.6694, 0.0135], ["C", 0.3306, 0.0011, 0.0133], ["C", 0.1681, 0.1708, 0.0134], ["C", 0.3339, 0.5064, 0.0137], ["C", 0.5037, 0.8401, 0.0137], ["C", 0.4987, 0.3371, 0.013], ["C", 0.6659, 0.6665, 0.0133], ["C", 0.832, 0.0006, 0.0135], ["C", 0.6652, 0.1722, 0.0137], ["C", 0.8382, 0.5058, 0.014], ["C", 0.0002, 0.8399, 0.0134], ["C", 0.9977, 0.3305, 0.0131], ["Si", 0.1662, 0.6672, 0.0554], ["Si", 0.3326, 1.0, 0.0554], ["Si", 0.1669, 0.1672, 0.0554], ["Si", 0.3336, 0.501, 0.0555], ["Si", 0.5008, 0.8347, 0.0556], ["Si", 0.4995, 0.334, 0.0552], ["Si", 0.6664, 0.6663, 0.0554], ["Si", 0.8332, 1.0, 0.0554], ["Si", 0.6665, 0.1677, 0.0555], ["Si", 0.8344, 0.5011, 0.0556], ["Si", 0.0001, 0.8347, 0.0553], ["Si", 0.9994, 0.3326, 0.0553], ["C", 0.1667, 0.5, 0.0696], ["C", 0.3333, 0.8333, 0.0696], ["C", 0.1667, 1.0, 0.0696], ["C", 0.3333, 0.3333, 0.0696], ["C", 0.5, 0.6667, 0.0696], ["C", 0.5, 0.1667, 0.0696], ["C", 0.6667, 0.5, 0.0696], ["C", 0.8333, 0.8333, 0.0696], ["C", 0.6667, 1.0, 0.0696], ["C", 0.8333, 0.3333, 0.0696], ["C", 0.0, 0.6667, 0.0696], ["C", 0.0, 0.1667, 0.0696], ["Si", 0.1667, 0.5, 0.1115], ["Si", 0.3333, 0.8333, 0.1115], ["Si", 0.1667, 1.0, 0.1115], ["Si", 0.3333, 0.3333, 0.1115], ["Si", 0.5, 0.6667, 0.1115], ["Si", 0.5, 0.1667, 0.1115], ["Si", 0.6667, 0.5, 0.1115], ["Si", 0.8333, 0.8333, 0.1115], ["Si", 0.6667, 1.0, 0.1115], ["Si", 0.8333, 0.3333, 0.1115], ["Si", 0.0, 0.6667, 0.1115], ["Si", 0.0, 0.1667, 0.1115], ["C", 0.1667, 0.6667, 0.1255], ["C", 0.3333, 0.0, 0.1255], ["C", 0.1667, 0.1667, 0.1255], ["C", 0.3333, 0.5, 0.1255], ["C", 0.5, 0.8333, 0.1255], ["C", 0.5, 0.3333, 0.1255], ["C", 0.6667, 0.6667, 0.1255], ["C", 0.8333, 0.0, 0.1255], ["C", 0.6667, 0.1667, 0.1255], ["C", 0.8333, 0.5, 0.1255], ["C", 0.0, 0.8333, 0.1255], ["C", 0.0, 0.3333, 0.1255], ["Si", 0.1667, 0.6667, 0.1673], ["Si", 0.3333, 0.0, 0.1673], ["Si", 0.1667, 0.1667, 0.1673], ["Si", 0.3333, 0.5, 0.1673], ["Si", 0.5, 0.8333, 0.1673], ["Si", 0.5, 0.3333, 0.1673], ["Si", 0.6667, 0.6667, 0.1673], ["Si", 0.8333, 0.0, 0.1673], ["Si", 0.6667, 0.1667, 0.1673], ["Si", 0.8333, 0.5, 0.1673], ["Si", 0.0, 0.8333, 0.1673], ["Si", 0.0, 0.3333, 0.1673], ["C", 1.0, 0.5, 0.1811], ["C", 0.1667, 0.8333, 0.1811], ["C", 0.0, 0.0, 0.1811], ["C", 0.1667, 0.3333, 0.1811], ["C", 0.3333, 0.6667, 0.1811], ["C", 0.3333, 0.1667, 0.1811], ["C", 0.5, 0.5, 0.1811], ["C", 0.6667, 0.8333, 0.1811], ["C", 0.5, 1.0, 0.1811], ["C", 0.6667, 0.3333, 0.1811], ["C", 0.8333, 0.6667, 0.1811], ["C", 0.8333, 0.1667, 0.1811], ["Si", 1.0, 0.5, 0.2231], ["Si", 0.1667, 0.8333, 0.2231], ["Si", 0.0, 0.0, 0.2231], ["Si", 0.1667, 0.3333, 0.2231], ["Si", 0.3333, 0.6667, 0.2231], ["Si", 0.3333, 0.1667, 0.2231], ["Si", 0.5, 0.5, 0.2231], ["Si", 0.6667, 0.8333, 0.2231], ["Si", 0.5, 1.0, 0.2231], ["Si", 0.6667, 0.3333, 0.2231], ["Si", 0.8333, 0.6667, 0.2231], ["Si", 0.8333, 0.1667, 0.2231], ["C", 0.1667, 0.6667, 0.237], ["C", 0.3333, 0.0, 0.237], ["C", 0.1667, 0.1667, 0.237], ["C", 0.3333, 0.5, 0.237], ["C", 0.5, 0.8333, 0.237], ["C", 0.5, 0.3333, 0.237], ["C", 0.6667, 0.6667, 0.237], ["C", 0.8333, 0.0, 0.237], ["C", 0.6667, 0.1667, 0.237], ["C", 0.8333, 0.5, 0.237], ["C", 0.0, 0.8333, 0.237], ["C", 0.0, 0.3333, 0.237], ["H", 0.1667, 0.6667, 0.2607], ["H", 0.3333, 0.0, 0.2607], ["H", 0.1667, 0.1667, 0.2607], ["H", 0.3333, 0.5, 0.2607], ["H", 0.5, 0.8333, 0.2607], ["H", 0.5, 0.3333, 0.2607], ["H", 0.6667, 0.6667, 0.2607], ["H", 0.8333, 0.0, 0.2607], ["H", 0.6667, 0.1667, 0.2607], ["H", 0.8333, 0.5, 0.2607], ["H", 0.0, 0.8333, 0.2607], ["H", 0.0, 0.3333, 0.2607], ["O", 0.7919, 0.4265, 0.7525], ["Y", 0.7466, 0.649, 0.7488], ["Y", 0.3435, 0.1419, 0.7449], ["Y", 0.3726, 0.5478, 0.7418], ["O", 0.7125, 0.5478, 0.7035], ["Y", 0.5143, 0.7265, 0.8669], ["O", 0.3342, 0.162, 0.9624], ["O", 0.7178, 0.9062, 0.8289], ["O", 0.3569, 0.7635, 0.6999], ["O", 0.2541, 0.8674, 0.8208], ["O", 0.3684, 0.1832, 0.7947], ["O", 0.37, 0.7397, 0.764], ["O", 0.0483, 0.3964, 0.8045], ["O", 0.8064, 0.1736, 0.6426], ["Y", 0.076, 0.8753, 0.7989], ["O", 0.7114, 0.8398, 0.8977], ["O", 0.6487, 0.8335, 0.6456], ["O", 0.6823, 0.3577, 0.6416], ["Y", 0.3119, 0.2838, 0.6746], ["Y", 0.2405, 0.6515, 0.8039], ["O", 0.6243, 0.9916, 0.691], ["O", 0.843, 0.6768, 0.9634], ["O", 0.361, 0.1239, 0.8996], ["O", 0.2775, 0.6429, 0.851], ["Y", 0.7696, 0.573, 0.8603], ["O", 0.3729, 0.4939, 0.695], ["Y", 0.1968, 0.5327, 0.677], ["Y", 0.6186, 0.653, 0.6789], ["O", 0.463, 0.034, 0.7547], ["O", 0.594, 0.7156, 0.7314], ["O", 0.5109, 0.0041, 0.8504], ["O", 0.6778, 0.3647, 0.9641], ["Y", 0.849, 0.0454, 0.673], ["O", 0.8071, 0.1426, 0.9631], ["O", 0.0072, 0.49, 0.9632], ["O", 0.4824, 0.2402, 0.7038], ["Y", 0.8652, 0.4533, 0.799], ["Y", 0.3709, 0.3088, 0.8769], ["O", 0.1383, 0.9289, 0.7527], ["O", 0.4179, 0.7906, 0.9034], ["O", 0.36, 0.1647, 0.6427], ["Y", 0.4667, 0.0553, 0.805], ["O", 0.0392, 0.6941, 0.699], ["Y", 0.9818, 0.0277, 0.7392], ["Ga", 0.172, 0.3126, 0.8046], ["O", 0.1805, 0.349, 0.9633], ["O", 0.1835, 0.0988, 0.706], ["Y", 0.5685, 0.9155, 0.7372], ["Y", 0.8384, 0.1071, 0.8038], ["Y", 0.9876, 0.6371, 0.9341], ["Y", 0.9126, 0.3124, 0.7326], ["Y", 0.8959, 0.9823, 0.8702], ["O", 0.1624, 0.8373, 0.6426], ["Y", 0.8642, 0.5267, 0.6712], ["Y", 0.5027, 0.4181, 0.8046], ["Y", 0.3106, 0.5405, 0.9333], ["O", 0.6687, 0.8241, 0.963], ["Y", 0.3005, 0.8657, 0.8737], ["O", 0.1758, 0.3445, 0.6453], ["Y", 0.065, 0.8937, 0.6775], ["O", 0.852, 0.846, 0.7774], ["O", 0.888, 0.459, 0.8498], ["O", 0.8644, 0.8735, 0.7026], ["O", 0.6702, 0.1461, 0.908], ["O", 0.06, 0.6646, 0.7819], ["O", 0.4995, 0.0154, 0.9633], ["O", 0.8284, 0.6824, 0.6451], ["O", 0.4995, 0.4912, 0.644], ["O", 0.228, 0.3194, 0.8436], ["O", 0.7868, 0.5717, 0.9061], ["Ga", 0.4723, 0.8444, 0.6661], ["O", 0.9849, 0.1938, 0.7069], ["O", 0.1364, 0.5048, 0.7277], ["O", 0.7449, 0.5757, 0.7987], ["O", 0.0084, 0.0287, 0.9621], ["O", 0.111, 0.8141, 0.9008], ["O", 0.5929, 0.6161, 0.8365], ["O", 0.7746, 0.3229, 0.6986], ["O", 0.9161, 0.8136, 0.8398], ["O", 0.147, 0.831, 0.9624], ["O", 0.8921, 0.1796, 0.854], ["Y", 0.5898, 0.1721, 0.6698], ["O", 0.489, 0.5113, 0.9617], ["Y", 0.076, 0.4125, 0.8607], ["Y", 0.1807, 0.7385, 0.7364], ["O", 0.9994, 0.008, 0.644], ["O", 0.0219, 0.5053, 0.6437], ["O", 0.1048, 0.4253, 0.9072], ["O", 0.3316, 0.4722, 0.789], ["Y", 0.1615, 0.0055, 0.931], ["Ga", 0.753, 0.7626, 0.8142], ["Ga", 0.6461, 0.3729, 0.7244], ["O", 0.3478, 0.6787, 0.6426], ["O", 0.0637, 0.1118, 0.9019], ["O", 0.7928, 0.0842, 0.7549], ["O", 0.5229, 0.4239, 0.7526], ["Y", 0.5326, 0.2002, 0.9366], ["O", 0.4836, 0.9844, 0.6405], ["Y", 0.6721, 0.6526, 0.9333], ["O", 0.5661, 0.3472, 0.8514], ["Y", 0.9962, 0.2228, 0.9361], ["Y", 0.604, 0.9391, 0.9323], ["Y", 0.6928, 0.2105, 0.8622], ["O", 0.3459, 0.6968, 0.9643], ["O", 0.0603, 0.1382, 0.7869], ["O", 0.7082, 0.2149, 0.808], ["O", 0.4612, 0.5282, 0.8976]]}, "structure_after_r2scan": {"lattice_angstrom": [[9.228, 5.328, 0.0], [-9.228, 5.328, 0.0], [0.0, 0.0, 45.151]], "sites_fractional": [["Si", 0.0053, 0.4991, 0.6072], ["Si", 0.1669, 0.8323, 0.6073], ["Si", 0.0018, 0.0009, 0.6078], ["Si", 0.1665, 0.3316, 0.6084], ["Si", 0.3342, 0.6646, 0.6057], ["Si", 0.3397, 0.1635, 0.6067], ["Si", 0.4987, 0.495, 0.608], ["Si", 0.6625, 0.8292, 0.6078], ["Si", 0.4942, 0.993, 0.604], ["Si", 0.6681, 0.3368, 0.6056], ["Si", 0.834, 0.6692, 0.6085], ["Si", 0.8274, 0.1673, 0.6073], ["C", 0.1683, 0.666, 0.593], ["C", 0.3311, 0.9964, 0.5917], ["C", 0.1699, 0.1664, 0.5944], ["C", 0.3326, 0.4971, 0.5936], ["C", 0.5004, 0.8298, 0.5921], ["C", 0.5008, 0.3331, 0.5924], ["C", 0.6658, 0.6648, 0.5944], ["C", 0.8315, 0.9989, 0.5948], ["C", 0.6622, 0.1654, 0.5926], ["C", 0.8381, 0.5034, 0.5939], ["C", 0.9993, 0.8335, 0.5937], ["C", 0.9993, 0.3302, 0.5937], ["Si", 0.1668, 0.6665, 0.5512], ["Si", 0.3324, 0.9994, 0.5506], ["Si", 0.1674, 0.1668, 0.5518], ["Si", 0.3329, 0.499, 0.5515], ["Si", 0.5002, 0.8323, 0.5506], ["Si", 0.4999, 0.3333, 0.551], ["Si", 0.6666, 0.6664, 0.5518], ["Si", 0.8328, 0.9994, 0.5519], ["Si", 0.6657, 0.1666, 0.5509], ["Si", 0.8346, 0.5013, 0.5515], ["Si", 0.9996, 0.8332, 0.5516], ["Si", 0.0001, 0.3327, 0.5516], ["C", 0.1667, 0.5, 0.5374], ["C", 0.3333, 0.8333, 0.5374], ["C", 0.1667, 1.0, 0.5374], ["C", 0.3333, 0.3333, 0.5374], ["C", 0.5, 0.6667, 0.5374], ["C", 0.5, 0.1667, 0.5374], ["C", 0.6667, 0.5, 0.5374], ["C", 0.8333, 0.8333, 0.5374], ["C", 0.6667, 1.0, 0.5374], ["C", 0.8333, 0.3333, 0.5374], ["C", 0.0, 0.6667, 0.5374], ["C", 0.0, 0.1667, 0.5374], ["Si", 0.1667, 0.5, 0.4954], ["Si", 0.3333, 0.8333, 0.4954], ["Si", 0.1667, 1.0, 0.4954], ["Si", 0.3333, 0.3333, 0.4954], ["Si", 0.5, 0.6667, 0.4954], ["Si", 0.5, 0.1667, 0.4954], ["Si", 0.6667, 0.5, 0.4954], ["Si", 0.8333, 0.8333, 0.4954], ["Si", 0.6667, 1.0, 0.4954], ["Si", 0.8333, 0.3333, 0.4954], ["Si", 0.0, 0.6667, 0.4954], ["Si", 0.0, 0.1667, 0.4954], ["C", 0.1667, 0.6667, 0.4814], ["C", 0.3333, 0.0, 0.4814], ["C", 0.1667, 0.1667, 0.4814], ["C", 0.3333, 0.5, 0.4814], ["C", 0.5, 0.8333, 0.4814], ["C", 0.5, 0.3333, 0.4814], ["C", 0.6667, 0.6667, 0.4814], ["C", 0.8333, 0.0, 0.4814], ["C", 0.6667, 0.1667, 0.4814], ["C", 0.8333, 0.5, 0.4814], ["C", 0.0, 0.8333, 0.4814], ["C", 0.0, 0.3333, 0.4814], ["Si", 0.1667, 0.6667, 0.4396], ["Si", 0.3333, 0.0, 0.4396], ["Si", 0.1667, 0.1667, 0.4396], ["Si", 0.3333, 0.5, 0.4396], ["Si", 0.5, 0.8333, 0.4396], ["Si", 0.5, 0.3333, 0.4396], ["Si", 0.6667, 0.6667, 0.4396], ["Si", 0.8333, 0.0, 0.4396], ["Si", 0.6667, 0.1667, 0.4396], ["Si", 0.8333, 0.5, 0.4396], ["Si", 0.0, 0.8333, 0.4396], ["Si", 0.0, 0.3333, 0.4396], ["C", 1.0, 0.5, 0.4258], ["C", 0.1667, 0.8333, 0.4258], ["C", 0.0, 0.0, 0.4258], ["C", 0.1667, 0.3333, 0.4258], ["C", 0.3333, 0.6667, 0.4258], ["C", 0.3333, 0.1667, 0.4258], ["C", 0.5, 0.5, 0.4258], ["C", 0.6667, 0.8333, 0.4258], ["C", 0.5, 1.0, 0.4258], ["C", 0.6667, 0.3333, 0.4258], ["C", 0.8333, 0.6667, 0.4258], ["C", 0.8333, 0.1667, 0.4258], ["Si", 1.0, 0.5, 0.3839], ["Si", 0.1667, 0.8333, 0.3839], ["Si", 0.0, 0.0, 0.3839], ["Si", 0.1667, 0.3333, 0.3839], ["Si", 0.3333, 0.6667, 0.3839], ["Si", 0.3333, 0.1667, 0.3839], ["Si", 0.5, 0.5, 0.3839], ["Si", 0.6667, 0.8333, 0.3839], ["Si", 0.5, 1.0, 0.3839], ["Si", 0.6667, 0.3333, 0.3839], ["Si", 0.8333, 0.6667, 0.3839], ["Si", 0.8333, 0.1667, 0.3839], ["C", 0.1667, 0.6667, 0.3699], ["C", 0.3333, 0.0, 0.3699], ["C", 0.1667, 0.1667, 0.3699], ["C", 0.3333, 0.5, 0.3699], ["C", 0.5, 0.8333, 0.3699], ["C", 0.5, 0.3333, 0.3699], ["C", 0.6667, 0.6667, 0.3699], ["C", 0.8333, 0.0, 0.3699], ["C", 0.6667, 0.1667, 0.3699], ["C", 0.8333, 0.5, 0.3699], ["C", 0.0, 0.8333, 0.3699], ["C", 0.0, 0.3333, 0.3699], ["H", 0.1667, 0.6667, 0.3462], ["H", 0.3333, 0.0, 0.3462], ["H", 0.1667, 0.1667, 0.3462], ["H", 0.3333, 0.5, 0.3462], ["H", 0.5, 0.8333, 0.3462], ["H", 0.5, 0.3333, 0.3462], ["H", 0.6667, 0.6667, 0.3462], ["H", 0.8333, 0.0, 0.3462], ["H", 0.6667, 0.1667, 0.3462], ["H", 0.8333, 0.5, 0.3462], ["H", 0.0, 0.8333, 0.3462], ["H", 0.0, 0.3333, 0.3462], ["Si", 0.0044, 0.4981, 0.9996], ["Si", 0.1626, 0.8309, 0.9994], ["Si", 0.0006, 0.0035, 0.9993], ["Si", 0.1666, 0.3333, 0.0005], ["Si", 0.3374, 0.6746, 0.9998], ["Si", 0.3331, 0.1657, 0.9995], ["Si", 0.4944, 0.4989, 0.9991], ["Si", 0.6683, 0.8319, 0.9995], ["Si", 0.4983, 0.003, 0.001], ["Si", 0.671, 0.342, 0.0001], ["Si", 0.835, 0.669, 0.0004], ["Si", 0.8259, 0.1627, 1.0], ["C", 0.168, 0.6679, 0.0136], ["C", 0.3299, 0.9981, 0.0137], ["C", 0.1682, 0.1679, 0.0137], ["C", 0.3317, 0.5029, 0.0135], ["C", 0.5043, 0.838, 0.0138], ["C", 0.4989, 0.3347, 0.0132], ["C", 0.6647, 0.6641, 0.0133], ["C", 0.8326, 0.9991, 0.0136], ["C", 0.6648, 0.1705, 0.014], ["C", 0.8391, 0.5042, 0.0138], ["C", 0.9995, 0.8363, 0.0137], ["C", 0.9975, 0.3293, 0.0136], ["Si", 0.1669, 0.6669, 0.0554], ["Si", 0.3323, 0.9994, 0.0556], ["Si", 0.1669, 0.1667, 0.0556], ["Si", 0.333, 0.5005, 0.0555], ["Si", 0.501, 0.8342, 0.0557], ["Si", 0.4995, 0.3335, 0.0553], ["Si", 0.6661, 0.6659, 0.0554], ["Si", 0.8332, 0.9995, 0.0555], ["Si", 0.6664, 0.1674, 0.0557], ["Si", 0.8346, 0.5008, 0.0556], ["Si", 0.9999, 0.834, 0.0555], ["Si", 0.9993, 0.3324, 0.0555], ["C", 0.1667, 0.5, 0.0696], ["C", 0.3333, 0.8333, 0.0696], ["C", 0.1667, 1.0, 0.0696], ["C", 0.3333, 0.3333, 0.0696], ["C", 0.5, 0.6667, 0.0696], ["C", 0.5, 0.1667, 0.0696], ["C", 0.6667, 0.5, 0.0696], ["C", 0.8333, 0.8333, 0.0696], ["C", 0.6667, 1.0, 0.0696], ["C", 0.8333, 0.3333, 0.0696], ["C", 0.0, 0.6667, 0.0696], ["C", 0.0, 0.1667, 0.0696], ["Si", 0.1667, 0.5, 0.1115], ["Si", 0.3333, 0.8333, 0.1115], ["Si", 0.1667, 1.0, 0.1115], ["Si", 0.3333, 0.3333, 0.1115], ["Si", 0.5, 0.6667, 0.1115], ["Si", 0.5, 0.1667, 0.1115], ["Si", 0.6667, 0.5, 0.1115], ["Si", 0.8333, 0.8333, 0.1115], ["Si", 0.6667, 1.0, 0.1115], ["Si", 0.8333, 0.3333, 0.1115], ["Si", 0.0, 0.6667, 0.1115], ["Si", 0.0, 0.1667, 0.1115], ["C", 0.1667, 0.6667, 0.1255], ["C", 0.3333, 0.0, 0.1255], ["C", 0.1667, 0.1667, 0.1255], ["C", 0.3333, 0.5, 0.1255], ["C", 0.5, 0.8333, 0.1255], ["C", 0.5, 0.3333, 0.1255], ["C", 0.6667, 0.6667, 0.1255], ["C", 0.8333, 0.0, 0.1255], ["C", 0.6667, 0.1667, 0.1255], ["C", 0.8333, 0.5, 0.1255], ["C", 0.0, 0.8333, 0.1255], ["C", 0.0, 0.3333, 0.1255], ["Si", 0.1667, 0.6667, 0.1673], ["Si", 0.3333, 0.0, 0.1673], ["Si", 0.1667, 0.1667, 0.1673], ["Si", 0.3333, 0.5, 0.1673], ["Si", 0.5, 0.8333, 0.1673], ["Si", 0.5, 0.3333, 0.1673], ["Si", 0.6667, 0.6667, 0.1673], ["Si", 0.8333, 0.0, 0.1673], ["Si", 0.6667, 0.1667, 0.1673], ["Si", 0.8333, 0.5, 0.1673], ["Si", 0.0, 0.8333, 0.1673], ["Si", 0.0, 0.3333, 0.1673], ["C", 1.0, 0.5, 0.1811], ["C", 0.1667, 0.8333, 0.1811], ["C", 0.0, 0.0, 0.1811], ["C", 0.1667, 0.3333, 0.1811], ["C", 0.3333, 0.6667, 0.1811], ["C", 0.3333, 0.1667, 0.1811], ["C", 0.5, 0.5, 0.1811], ["C", 0.6667, 0.8333, 0.1811], ["C", 0.5, 1.0, 0.1811], ["C", 0.6667, 0.3333, 0.1811], ["C", 0.8333, 0.6667, 0.1811], ["C", 0.8333, 0.1667, 0.1811], ["Si", 1.0, 0.5, 0.2231], ["Si", 0.1667, 0.8333, 0.2231], ["Si", 0.0, 0.0, 0.2231], ["Si", 0.1667, 0.3333, 0.2231], ["Si", 0.3333, 0.6667, 0.2231], ["Si", 0.3333, 0.1667, 0.2231], ["Si", 0.5, 0.5, 0.2231], ["Si", 0.6667, 0.8333, 0.2231], ["Si", 0.5, 1.0, 0.2231], ["Si", 0.6667, 0.3333, 0.2231], ["Si", 0.8333, 0.6667, 0.2231], ["Si", 0.8333, 0.1667, 0.2231], ["C", 0.1667, 0.6667, 0.237], ["C", 0.3333, 0.0, 0.237], ["C", 0.1667, 0.1667, 0.237], ["C", 0.3333, 0.5, 0.237], ["C", 0.5, 0.8333, 0.237], ["C", 0.5, 0.3333, 0.237], ["C", 0.6667, 0.6667, 0.237], ["C", 0.8333, 0.0, 0.237], ["C", 0.6667, 0.1667, 0.237], ["C", 0.8333, 0.5, 0.237], ["C", 0.0, 0.8333, 0.237], ["C", 0.0, 0.3333, 0.237], ["H", 0.1667, 0.6667, 0.2607], ["H", 0.3333, 0.0, 0.2607], ["H", 0.1667, 0.1667, 0.2607], ["H", 0.3333, 0.5, 0.2607], ["H", 0.5, 0.8333, 0.2607], ["H", 0.5, 0.3333, 0.2607], ["H", 0.6667, 0.6667, 0.2607], ["H", 0.8333, 0.0, 0.2607], ["H", 0.6667, 0.1667, 0.2607], ["H", 0.8333, 0.5, 0.2607], ["H", 0.0, 0.8333, 0.2607], ["H", 0.0, 0.3333, 0.2607], ["O", 0.7616, 0.3812, 0.7537], ["Y", 0.7248, 0.6104, 0.7502], ["Y", 0.3206, 0.1072, 0.7447], ["Y", 0.3585, 0.517, 0.7417], ["O", 0.6991, 0.5209, 0.7042], ["Y", 0.4929, 0.695, 0.867], ["O", 0.3349, 0.1557, 0.963], ["O", 0.6888, 0.8671, 0.8288], ["O", 0.3543, 0.7437, 0.7003], ["O", 0.2247, 0.8226, 0.8197], ["O", 0.3521, 0.1461, 0.7944], ["O", 0.3534, 0.7051, 0.7649], ["O", 0.0173, 0.351, 0.8037], ["O", 0.805, 0.1673, 0.643], ["Y", 0.0453, 0.8285, 0.7983], ["O", 0.6861, 0.8101, 0.8978], ["O", 0.6453, 0.8219, 0.6457], ["O", 0.6772, 0.348, 0.6418], ["Y", 0.2906, 0.2578, 0.6743], ["Y", 0.2114, 0.6041, 0.8026], ["O", 0.615, 0.9758, 0.691], ["O", 0.8376, 0.6728, 0.9636], ["O", 0.3565, 0.1209, 0.9023], ["O", 0.2478, 0.6006, 0.8499], ["Y", 0.7447, 0.5337, 0.8608], ["O", 0.3607, 0.4678, 0.6952], ["Y", 0.1921, 0.5201, 0.6764], ["Y", 0.6126, 0.6365, 0.6796], ["O", 0.4237, 0.9825, 0.7534], ["O", 0.5809, 0.6875, 0.7324], ["O", 0.4777, 0.9589, 0.8506], ["O", 0.6789, 0.3617, 0.9642], ["Y", 0.8384, 0.0284, 0.672], ["O", 0.808, 0.1459, 0.964], ["O", 0.019, 0.4951, 0.9635], ["O", 0.4653, 0.2081, 0.7045], ["Y", 0.8357, 0.4086, 0.7998], ["Y", 0.3505, 0.2855, 0.8776], ["O", 0.1117, 0.8925, 0.7527], ["O", 0.383, 0.7458, 0.9029], ["O", 0.3626, 0.1602, 0.6427], ["Y", 0.4388, 0.0077, 0.8041], ["O", 0.0322, 0.6728, 0.6988], ["Y", 0.9571, 0.9919, 0.7387], ["Ga", 0.1464, 0.2729, 0.804], ["O", 0.1675, 0.3327, 0.9637], ["O", 0.1659, 0.0694, 0.7061], ["Y", 0.5502, 0.8843, 0.7361], ["Y", 0.8148, 0.0678, 0.8038], ["Y", 0.9741, 0.6245, 0.9353], ["Y", 0.9004, 0.2869, 0.7329], ["Y", 0.8752, 0.9468, 0.8711], ["O", 0.1664, 0.8335, 0.6428], ["Y", 0.8555, 0.5063, 0.6711], ["Y", 0.4776, 0.3792, 0.805], ["Y", 0.291, 0.5193, 0.9339], ["O", 0.6676, 0.8198, 0.9628], ["Y", 0.2651, 0.8116, 0.8714], ["O", 0.1706, 0.3352, 0.6453], ["Y", 0.0473, 0.8672, 0.6762], ["O", 0.8262, 0.807, 0.7783], ["O", 0.8636, 0.4198, 0.8502], ["O", 0.8432, 0.8469, 0.7006], ["O", 0.6434, 0.1066, 0.9079], ["O", 0.032, 0.6216, 0.781], ["O", 0.4955, 0.0099, 0.9643], ["O", 0.8335, 0.675, 0.6459], ["O", 0.4971, 0.4851, 0.6441], ["O", 0.2034, 0.2819, 0.8428], ["O", 0.7699, 0.5478, 0.9065], ["Ga", 0.4684, 0.8317, 0.6655], ["O", 0.9694, 0.164, 0.7081], ["O", 0.1239, 0.48, 0.7272], ["O", 0.7215, 0.5371, 0.7998], ["O", 0.009, 0.0186, 0.9628], ["O", 0.0996, 0.7956, 0.9012], ["O", 0.5656, 0.5774, 0.8369], ["O", 0.7652, 0.3019, 0.6987], ["O", 0.8898, 0.7749, 0.8403], ["O", 0.1441, 0.821, 0.963], ["O", 0.8655, 0.1383, 0.854], ["Y", 0.58, 0.1585, 0.6686], ["O", 0.4805, 0.5017, 0.9624], ["Y", 0.0493, 0.3696, 0.8609], ["Y", 0.1714, 0.7163, 0.7364], ["O", 0.0023, 0.0053, 0.6445], ["O", 0.02, 0.4994, 0.6437], ["O", 0.0911, 0.3879, 0.9064], ["O", 0.3049, 0.4325, 0.7885], ["Y", 0.1616, 0.9922, 0.932], ["Ga", 0.7263, 0.7242, 0.8149], ["Ga", 0.6291, 0.3416, 0.7238], ["O", 0.3438, 0.6685, 0.6427], ["O", 0.0466, 0.0773, 0.9012], ["O", 0.7722, 0.0517, 0.755], ["O", 0.5038, 0.3953, 0.7531], ["Y", 0.5343, 0.194, 0.9372], ["O", 0.4794, 0.9726, 0.6402], ["Y", 0.6601, 0.636, 0.9341], ["O", 0.5437, 0.3128, 0.8517], ["Y", 0.9837, 0.1901, 0.9366], ["Y", 0.5594, 0.8978, 0.9336], ["Y", 0.661, 0.1664, 0.8622], ["O", 0.356, 0.6946, 0.9636], ["O", 0.0365, 0.099, 0.7864], ["O", 0.6789, 0.1697, 0.8087], ["O", 0.4421, 0.502, 0.8985]]}, "definitions": "The barrier for holes is the channel's valence edge less the insulator's, and that for electrons is the insulator's conduction edge less the channel's. By our own rule, the glass's valence edge passes over one filled level for every 20 anions, which in oxides usually puts it 0.2 to 0.7 eV under the highest, and with nitrogen can put it further. Its conduction edge passes over up to as many empty levels that are spread over fewer than ten atoms.", "run_times": ["r²SCAN and HSE06 on the channel's crystal (8 atoms): 8 s on 16 vCPUs (Intel Xeon).", "melt, quench and vibrations of the glass with PET-MAD, 6 runs (100 atoms): 735 to 2,559 s each on 4 vCPUs (AMD EPYC, Intel Xeon).", "r²SCAN relaxation of the glass in the DFT code, 6 runs (100 atoms): 115 to 402 s each on 16 vCPUs (AMD EPYC, Intel Xeon).", "levels of the glass in the DFT code, once with HSE06 and twice with dielectric-dependent PBE0, 6 runs (100 atoms): 218 to 368 s each on 16 vCPUs (AMD EPYC).", "melt and quench of the insulator on the channel with PET-MAD, 10 runs (275 atoms): 762 to 2,189 s each on 16 vCPUs (AMD EPYC, Intel Xeon).", "r²SCAN relaxation of the stack in the DFT code, 10 runs (371 atoms): 197 to 675 s each on 16 vCPUs (AMD EPYC, Intel Xeon)."]}